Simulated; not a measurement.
{"formula": "Sr3Ga3TaSi2O14", "space_group": "P321", "property": "the electronic and static permittivities, Born charges and optical vibrations at Γ", "method": {"name": "the dielectric response, starting from the crystal as relaxed in revPBE", "program": "our DFT code", "run_in": "revPBE", "as_run": ["Our DFT code calculated the response to a field and the vibrations at Γ by perturbation theory in revPBE, for the relaxed crystal."], "by_quantity": ["birefringence: revPBE, of the electrons alone, at long wavelengths; in size", "refractive index: revPBE, of the electrons alone, at long wavelengths"], "in_general": "Perturbation theory gives the electronic permittivity and, except in most magnets, the Born charges. Where it can't take the ground state's functional, another stands in. Harmonic vibrations give the ions' part. Against measurements, r²SCAN's electronic permittivity was typically 5% off (HSE06's 2%), at worst 31% high or 66% low, and the top frequency 3%. Across 120 crystals, r²SCAN's static permittivity was typically 4% off below 20, and 21% above. Our DFT code gives the electrons' response and force constants. A repeat uses VASP. Our own scripts take slopes where runs give only forces or Berry phases, impose symmetry and sum rules, find the modes, and apply Gonze and Lee's formulas."}, "notes": ["Our DFT code calculated the response to a field and the vibrations at Γ by perturbation theory in revPBE, for the relaxed crystal."], "structure": {"cell": {"a": 8.487, "c": 5.162}, "sites": [["Sr", "3e", 0.4245, 0, 0], ["Ga", "3f", 0.743, 0, 0.5], ["Ta", "1a", 0, 0, 0], ["Si", "2d", "1/3", "2/3", 0.5344], ["O", "2d", "1/3", "2/3", 0.2219], ["O", "6g", 0.098, 0.2207, 0.2287], ["O", "6g", 0.1655, 0.6878, 0.6684]], "relaxed_in": "revPBE", "starting_structure": "a measured one from the Crystallography Open Database"}, "values": {"electronic_permittivity": 3.4, "static_permittivity": 15.5, "refractive_index": 1.843, "birefringence": 0.067, "lowest_optical_vibration_at_Γ_in_cm⁻¹": 53, "highest_vibration_at_Γ_without_the_longitudinal_shift_in_cm⁻¹": 951, "highest_vibration_at_Γ_with_the_longitudinal_shift_in_cm⁻¹": 984}, "notes_on_the_results": {"notes": ["Electronic permittivity ε∞, with the ions held: 3.32 in the plane of a and b and 3.56 along c, with a mean of 3.40. Well below the gap and above the vibrations, the mean gives a refractive index of 1.843, and the birefringence is 0.067, with the higher index for a field along c.", "Born charges in e, as means over directions, with their range over an element's sites: Sr +2.56, Ga +3.00, Ta +5.98, Si +3.08, O −2.22 to −1.81.", "Static permittivity, with the ions free and the cell held: 14.0 in the plane of a and b and 18.5 along c, with a mean of 15.5. Of the 12.1 that the ions add to the mean, 2.11 comes from the vibration at 53 cm⁻¹ (kinetic energy 71% O and 22% Sr), 1.80 from that at 165 cm⁻¹ (53% O, 22% Ga and 16% Sr) and 1.34 from that at 77 cm⁻¹ (84% Sr). The polar vibrations' mean frequency, weighted by what each adds and taken over inverse squares, is 98 cm⁻¹.", "Optical vibrations at Γ, without the longitudinal shift, run from 53 to 951 cm⁻¹, and number 66. The lowest one's kinetic energy is 71% O and 22% Sr, and the highest one's 56% O and 44% Si. With the field that a long polar wave brings, the highest frequency in any direction is 984 cm⁻¹."]}, "run_times": {"this_calculation": ["Our DFT code, revPBE DFPT Γ-point phonons, permittivity and Born charges with their ground state (23 atoms, 36 k-points, 36-point k-mesh for the density and further k-points of its own for the field's response): 38 s on 16 vCPUs (AMD EPYC)."]}}